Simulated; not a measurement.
{"formula": "KCo(HCO2)3", "space_group": "P6_322", "property": "relaxed structure and formation energy", "method": {"name": "r²SCAN+U (U = 2.3 eV on Co)", "program": "dft", "known_error": "On oxides and halides with a U in our tests, it missed measured formation enthalpies by 0.03 eV per atom and volumes by 1% on average. Its competing phases and elements may have used one too. Put on one zero, their energies agreed within 0.13 meV per atom in nine of ten, but about one magnetic run in fifty ended in another state."}, "notes": ["The hull is built from a list of measured and predicted phases of these elements, in the same method. Most of those were relaxed by a learned potential and then loosely by DFT, which in a few left the potential's cell as it was.", "The energies of the metals with a U, and of O₂, F₂ and Cl₂, each have a shift that is fitted to measured formation enthalpies.", "The formation energy leaves out zero-point energy, which matters with so much hydrogen.", "An organic compound can lie far above the hull and still keep, since its bonds change only over high barriers.", "The formation energy is relative to bcc K, Co's fitted energy, H₂ molecules, graphite and O₂'s fitted energy.", "Another structure of this formula may hold other molecules, as an isomer does, and then isn't a form of the same compound.", "In our tests on oxides, the gap in r²SCAN with a U missed measured ones by 0.5 eV on average, and was about as often too wide as too narrow.", "r²SCAN+U can choose the wrong magnetic order, or give one to a crystal that really has none."], "caution": "Some of these results are doubtful; see the notes after them.", "structure": {"cell": {"a": 7.049, "c": 8.442}, "sites": [["K", "2b", 0, 0, 0.25], ["Co", "2c", "1/3", "2/3", 0.25], ["H", "6g", 0.5946, 0, 0], ["C", "6g", 0.4389, 0, 0], ["O", "12i", 0.0993, 0.4049, 0.1105]], "relaxed_in": "r²SCAN+U (U = 2.3 eV on Co)", "before_relaxation": {"source": "a measured one from the Crystallography Open Database", "space_group": "P6_322", "cell": {"a": 6.998, "c": 8.469}, "sites": [["K", "2b", 0, 0, 0.25], ["Co", "2c", "1/3", "2/3", 0.25], ["H", "6g", 0.5707, 0, 0], ["C", "6g", 0.435, 0, 0], ["O", "12i", 0.101, 0.4042, 0.1102]]}}, "values": {"formation_energy_eV_per_atom": -1.214, "energy_above_hull_meV_per_atom": 120, "band_gap_eV": 3.85, "gap_is_direct": false, "least_direct_gap_eV": 3.88, "density_g_per_cm3": 2.13, "volume_Å3_per_atom": 12.97, "magnetic_order": "antiferromagnetic", "kind_of_order_is_decided_in_this_method": true, "net_moment_μB_per_formula_unit": 0.0, "dimensions_of_bonding": 3, "is_polar": false, "nearest_neighbours_Å": {"H–C": 1.1, "C–O": 1.26, "Co–O": 2.11, "K–O": 2.83}, "neighbours": {"K": "6 O at 2.83 Å", "Co": "6 O at 2.11 Å [CoO₆ octahedron, angles 82 to 95°]", "H": "1 C at 1.10 Å", "C": "1 H at 1.10 Å and 2 O at 1.26 Å (O–C–O 124°)", "O": "1 C at 1.26 Å, 1 Co at 2.11 Å (C–O–Co 121°) and 1 K at 2.83 Å"}, "lowest_mixture_of_other_formulas": [{"formula": "K2Co(CO3)2·4H2O", "space_group": "P2_1/c", "share_of_atoms": 0.548, "formation_energy_eV_per_atom": -1.44, "structure_is_from": "the Materials Project"}, {"formula": "CoCO3", "space_group": "R-3c", "share_of_atoms": 0.198, "formation_energy_eV_per_atom": -1.523, "structure_is_from": "the Materials Project"}, {"formula": "KHCO3", "space_group": "P-1", "share_of_atoms": 0.143, "formation_energy_eV_per_atom": -1.703, "structure_is_from": "the Materials Project"}, {"formula": "C", "share_of_atoms": 0.103}, {"formula": "Co", "share_of_atoms": 0.008}], "energy_above_that_mixture_meV_per_atom": 120}, "measured": ["Measured at 110 K: a = 6.998 Å and c = 8.469 Å (Duan et al., Dalton Transactions, 2011; COD 7015521). The relaxed volume is 1.1% larger. In the measured cell, the relaxed fractional coordinates put every atom but H within 0.03 Å of its measured place, and every H within 0.17 Å. A measured place of H is often rough, above all where it was found with X-rays, which hardly see H and put it too near the atom that it is bonded to.", "Measured: volume 12.82 Å³/atom (293 K, diffraction).", "Measured: volume 12.77 Å³/atom (180 K, diffraction).", "Measured: volume 12.83 Å³/atom (110 K, diffraction)."], "notes_on_the_results": {"notes": ["DFT reaches this structure both by itself and after a learned potential has taken the relaxation's first steps. No distortion of lower symmetry was looked for, except any that an order of spins or orbitals brings, so the crystal may be unstable against one.", "Another structure of this formula, a measured one (COD 2229736) in space group C2/c, lies 4 meV per atom below the crystal, which counts as a tie, and its volume is about 10% smaller.", "The relaxed crystal is itself among the listed phases, one from the Materials Project, and the Materials Project or the COD lists a sample in its space group.", "The lowest calculated mixture of competing phases rests on the fitted energy of Co, with which that metal's compounds are usually off by 0.1 eV for each of its atoms, and seldom by over 0.3. Alloys and other metal-rich compounds of Co are left out in r²SCAN+U, and one of them might lower the mixture.", "Occupations of the d shells' natural orbitals, out of 1 for each spin, with U = 2.3 eV on Co: Co, majority 1.00 × 5 and minority 0.99 × 2, 0.11 × 2, 0.02.", "The electrons with a U may settle in several states, and this is the lowest that a search found in this cell.", "The band gap is indirect, from L to A. The least direct gap lies at A."]}, "run_times": {"relaxation_and_ground_state": ["r²SCAN+U single point, 11 runs (28 atoms): from 9 s (48 k-points, light settings) to 27 s (48 k-points, spin-polarised) on 4 vCPUs (AMD EPYC), summing to 3.8 min.", "r²SCAN+U single point, 6 runs (spin-polarised): from 21 s to 45 s (both of those: 56 atoms, 32 k-points, light settings) on 16 vCPUs (AMD EPYC), summing to 2.9 min.", "r²SCAN+U search for the lowest filling of the orbitals, 3 runs (28 atoms, spin-polarised, light settings): from 15 s (2×2×2 k-mesh) to 77 s (18 k-points) on 4 vCPUs (AMD EPYC), summing to 2.4 min.", "r²SCAN+U relaxation, 2 runs (28 atoms, spin-polarised): 20 s (48 k-points, 6 steps) and 22 s (3×3×3 k-mesh, 7 steps) on 16 vCPUs (AMD EPYC).", "r²SCAN+U single point with band energies, 2 runs (28 atoms, 135 k-points, spin-polarised): 34 s (bands at 35 k-points) and 43 s (bands at 40 k-points) on 16 vCPUs (AMD EPYC).", "Together these used 1.7 vCPU-hours."]}}